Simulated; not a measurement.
{"formula": "Mg2V3O8", "space_group": "C2/m", "property": "altermagnetism and spin splitting", "method": {"name": "r²SCAN+U (U = 1 eV on V)", "program": "dft", "known_error": "Its classing of a given order agreed with a second analysis for all 137 antiferromagnets in our tests, so it is as sure as the calculated order and structure."}, "notes": ["In the calculated order, spins are opposed in all of the V2–V2 pairs at 2.75 Å and in none of the V1–V2 pairs at 2.88 Å. An element's sites are numbered as they come in the structure. The real crystal's pattern can be another.", "The remaining notes are on the crystal's structure and ground state.", "r²SCAN+U can choose the wrong magnetic order, or give one to a crystal that really has none.", "A U can give moments to a compound with one d electron that really has none, as it does the metal SrVO₃, and VO₂, whose ions really pair."], "caution": "The crystal's structure or ground state is in some doubt; see the notes after the results.", "values": {"is_altermagnet": false, "largest_spin_moment_within_a_sphere_μB": 0.81}, "structure": {"cell": {"a": 10.312, "b": 5.971, "c": 4.773, "beta": 110.72}, "sites": [["Mg", "4i", 0.2754, 0, 0.8456], ["V", "2a", 0, 0, 0], ["V", "4h", 0, 0.27, 0.5], ["O", "4i", 0.1065, 0, 0.4006], ["O", "4i", 0.3961, 0, 0.5834], ["O", "8j", 0.1165, 0.2238, 0.8932]], "relaxed_in": "r²SCAN+U (U = 1 eV on V)", "starting_structure": "a calculated one from the Alexandria database"}, "ground_state": {"method": "r²SCAN+U", "program": "dft", "energy_above_hull_meV_per_atom": 55, "magnetic_order": "antiferromagnetic"}, "notes_on_the_results": {"notes": ["It isn't an altermagnet, since a translation takes one spin's atoms to the other's, which makes the two spins' bands the same at every k-point. None of the orders that were searched is one.", "The remaining notes are on the crystal's structure and ground state.", "The crystal's relaxation began in space group P2 with 26 atoms in the primitive cell, and ended within 0.03 Å of the higher symmetry of space group C2/m.", "Another structure of this formula, one from the Materials Project in space group P31c, lies 12 meV per atom below the crystal.", "Relaxing the crystal in its magnetic order failed or led to another order, so its structure is not its own minimum."]}}